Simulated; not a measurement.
{"formula": "SnVO4", "space_group": "I4_1md", "property": "spontaneous polarisation and its reversal", "method": {"name": "r²SCAN+U (U = 1 eV on V), by the Berry phase along a path from a relaxed non-polar structure, at 0 K", "program": "The DFT code, with our own scripts for that structure, the path, the branch and the barrier", "known_error": "In our tests on 22 ferroelectric phases, the polarisation at 0 K was typically 28% from the one measured at finite temperature and usually too high, by half or more in all five with barriers under 5 meV per atom. At worst it was 6.6 times the measured one in SrBi₂Ta₂O₉ and 3.5 times in Sn₂P₂S₆, or 1.9 and 2.3 times other published values, which we took up only after seeing those misses. No measurement tests the barrier or the field."}, "notes": ["The polarisation by this route is the change from the reference, a non-polar structure halfway to the reversed crystal, on the one branch that the Berry phase follows over 11 points of a path from there to the crystal, which are interpolated and not relaxed. It is the charge that this route carries, and one that moves other atoms, or turns whole molecules, can give another size or the opposite sign.", "The shifts of the crystal's sites run from the reference to the crystal, and are measured from the mean of the O atoms.", "Where a cation has a lone pair, as Pb, Bi and Sn can, r²SCAN can greatly overstate the polar distortion, as it did in PbTiO₃ and Sn₂P₂S₆.", "The values leave out spin–orbit coupling.", "The remaining notes are on the crystal's structure and ground state.", "r²SCAN+U can choose the wrong magnetic order, or give one to a crystal that really has none.", "A U can give moments to a compound with one d electron that really has none, as it does the metal SrVO₃, and VO₂, whose ions really pair."], "caution": "Some of these results are doubtful; see the notes after them.", "values": {"spontaneous_polarisation_μC_per_cm2": null, "switching_barrier_upper_bound_meV_per_atom": 272, "polar_well_depth_upper_bound_meV_per_atom": null, "ideal_switching_field_upper_bound_MV_per_cm": null, "polarisation_by_this_route_μC_per_cm2": 142, "its_components_along_the_axes_μC_per_cm2": {"c": 142}, "quanta_between_branches_μC_per_cm2": {"c": 75.6}, "shifts_along_the_polarisation_Å": {"Sn": 0.76, "V": 0.75, "O1": 0.39, "O2": -0.39}, "reference_band_gap_eV": 1.44, "reference_energy_above_the_crystal_meV_per_atom": null, "reference_structure": {"space_group": "Imma", "cell": {"a": 6.258, "b": 6.903, "c": 6.727}, "sites": [["Sn", "4e", 0, 0.25, 0.1795], ["V", "4e", 0, 0.25, 0.6476], ["O", "8h", 0, 0.0479, 0.7946], ["O", "8i", 0.1995, 0.25, 0.4384]]}}, "structure": {"cell": {"a": 6.512, "c": 6.206}, "sites": [["Sn", "4a", 0, 0, 0], ["V", "4a", 0, 0, 0.4977], ["O", "8b", 0, 0.1907, 0.2625], ["O", "8b", 0, 0.2028, 0.7421]], "relaxed_in": "r²SCAN+U (U = 1 eV on V)", "starting_structure": "a calculated one from the Alexandria database"}, "ground_state": {"method": "r²SCAN+U", "program": "dft", "energy_above_hull_meV_per_atom": 37, "magnetic_order": "antiferromagnetic"}, "notes_on_the_results": {"notes": ["The polarisation is given as this route's and not as the crystal's, since the crystal nearly has a centre of symmetry but for the order of its elements. The route takes ions to other sites, and the crystal's own distortion may give far less.", "Relaxed with its symmetry held, the reference came out 161 meV per atom above the crystal. It is given with its own axes, origin and order of sites.", "The path has a hump, 57% of the way from the crystal to the reference. It may be far smaller or absent on a better path, and another route could be easier. Without the hump, the barrier would be the reference's own height.", "The ideal field, which is too unsure to be given as a value, came out as at most 97.0 MV/cm, from the path's steepest slope of the energy against the polarisation, with the whole crystal turning over at once. Real crystals switch at far lower fields, by moving the walls between domains, if they don't break down first.", "The path has a gap at every point that was calculated.", "With a U this crystal's electrons have several states, which weren't searched again in the reference. That could therefore lie lower, so its energy, the well's depth and the field aren't given as values.", "The remaining notes are on the crystal's structure and ground state.", "Another structure of this formula, one from the Materials Project in space group Cmmm, lies 13 meV per atom below the crystal."]}, "run_times": {"this_property": ["The learned potential PET-OMat, screening of polarisation-switching paths (24 atoms, 2 paths): 21 s on 4 vCPUs (AMD EPYC).", "r²SCAN+U relaxation, 4 runs (24 atoms, spin-polarised): from 22 s (32 k-points, 2 steps) to 6.8 min (32 k-points, 23 steps) on 16 vCPUs, summing to 8.5 min.", "r²SCAN+U single point, 2 runs (24 atoms, 128 k-points, spin-polarised): 73 to 81 s each on 16 vCPUs.", "r²SCAN+U relaxation, stopped by an error (24 atoms, 32 k-points, spin-polarised, 40 steps): 8.2 min on 16 vCPUs (AMD EPYC).", "r²SCAN+U single point with band energies, 2 runs (24 atoms, 128 k-points, spin-polarised): 2.0 min (bands at 30 k-points) and 2.5 min (bands at 75 k-points) on 16 vCPUs.", "r²SCAN+U single point with Berry-phase polarisation, 13 runs (24 atoms, 75 k-points, spin-polarised): 59 s to 3.5 min each on 16 vCPUs, summing to 22 min.", "Together these used 12 vCPU-hours."]}}